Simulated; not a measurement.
{"formula": "CsTi5Te8", "space_group": "C2/m", "property": "relaxed structure and formation energy", "method": {"name": "r²SCAN+rVV10", "program": "dft", "known_error": "On compounds with a large volume per atom in our tests, it missed measured formation enthalpies by 0.06 eV per atom and volumes by 1.7% on average. Its competing phases and elements may have used one too. Put on one zero, their energies agreed within 0.13 meV per atom in nine of ten, but about one magnetic run in fifty ended in another state."}, "notes": ["A learned potential took the relaxation's first steps, and DFT finished it. No distortion of lower symmetry was looked for, except any that an order of spins or orbitals brings, so the crystal may be unstable against one.", "The values with spin–orbit coupling rest on a further run, with no atom moved and the spins started along c. All the others leave it out.", "The hull is built from a list of measured and predicted phases of these elements, in the same method. Most of those were relaxed by a learned potential and then loosely by DFT, which in a few left the potential's cell as it was.", "In our tests the cohesive energies of 22 transition metals missed by 0.4 eV per atom on average, and a compound carries its elements' errors in proportion.", "The states at the Fermi level are averaged over about 0.1 eV.", "A label such as Ti1 counts that element's sites, in the structure's order.", "The formation energy is relative to bcc Cs, ω-Ti (lower in r²SCAN+rVV10 than its usual form) and trigonal Te.", "r²SCAN+rVV10 can give a metal moments that are too large, or that the real one lacks, and can choose the wrong order."], "values": {"formation_energy_eV_per_atom": -0.953, "energy_above_hull_meV_per_atom": 5, "cohesive_energy_eV_per_atom": 4.2, "band_gap_eV": 0.0, "states_at_fermi_level_per_eV_per_atom": 0.38, "unenhanced_sommerfeld_coefficient_mJ_per_K2_per_mol_of_atoms": 0.89, "density_g_per_cm3": 6.0, "volume_Å3_per_atom": 27.52, "magnetic_order": "ferrimagnetic", "kind_of_order_is_decided_in_this_method": true, "net_moment_μB_per_formula_unit": 3.02, "formation_energy_with_spin_orbit_eV_per_atom": -0.946, "band_gap_with_spin_orbit_eV": 0.0, "states_at_fermi_level_with_spin_orbit_per_eV_per_atom": 0.37, "dimensions_of_bonding": 3, "is_polar": false, "nearest_neighbours_Å": {"Ti–Te": 2.74, "Cs–Te": 3.77}, "neighbours": {"Cs": "10 Te (4 at 3.77, 4 at 3.86 and 2 at 4.04 Å) and 2 Cs at 3.93 Å", "Ti1": "6 Te (2 at 2.79 and 4 at 2.83 Å) and 2 Ti at 3.30 Å [TiTe₆ octahedron]", "Ti2": "6 Te at 2.74 to 2.86 Å and 1 Ti at 3.30 Å [TiTe₆ octahedron, angles 87 to 96°]", "Ti3": "6 Te at 2.75 to 2.88 Å [TiTe₆ octahedron, angles 87 to 96°]", "Te1": "4 Ti (1 at 2.79, 2 at 2.82 and 1 at 2.83 Å) and 1 Cs at 4.04 Å", "Te2 and Te3": "3 Ti at 2.74 to 2.78 Å and 2 Cs at 3.77 to 3.86 Å", "Te4": "5 Ti (2 at 2.83, 2 at 2.86 and 1 at 2.88 Å)"}, "lowest_mixture_of_other_formulas": [{"formula": "Ti5Te8", "space_group": "C2/m", "share_of_atoms": 0.557, "formation_energy_eV_per_atom": -0.867, "structure_is_from": "the Materials Project"}, {"formula": "CsTiTe2", "space_group": "C2/c", "share_of_atoms": 0.229, "formation_energy_eV_per_atom": -1.089, "structure_is_from": "OQMD"}, {"formula": "CsTi6Te8", "space_group": "P-3", "share_of_atoms": 0.214, "formation_energy_eV_per_atom": -0.941, "structure_is_by_analogy": true}], "energy_above_that_mixture_meV_per_atom": -20}, "structure": {"cell": {"a": 19.209, "b": 3.93, "c": 13.466, "beta": 130.71}, "sites": [["Cs", "2a", 0, 0, 0], ["Ti", "2c", 0, 0, 0.5], ["Ti", "4i", 0.1552, 0, 0.4662], ["Ti", "4i", 0.3238, 0, 0.1523], ["Te", "4i", 0.038, 0, 0.7385], ["Te", "4i", 0.3051, 0, 0.9314], ["Te", "4i", 0.3402, 0, 0.6755], ["Te", "4i", 0.3625, 0, 0.3977]], "relaxed_in": "r²SCAN+rVV10", "before_relaxation": {"source": "a calculated one from the Open Quantum Materials Database", "space_group": "C2/m", "cell": {"a": 19.425, "b": 3.914, "c": 13.542, "beta": 131.1}, "sites": [["Cs", "2a", 0, 0, 0], ["Ti", "2c", 0, 0, 0.5], ["Ti", "4i", 0.1561, 0, 0.4658], ["Ti", "4i", 0.3284, 0, 0.1606], ["Te", "4i", 0.0357, 0, 0.7372], ["Te", "4i", 0.3022, 0, 0.9317], ["Te", "4i", 0.3396, 0, 0.6761], ["Te", "4i", 0.3615, 0, 0.3983]]}}, "notes_on_the_results": {"notes": ["Through its 6 Te, Ti1 shares faces with 2 Ti, edges with 6 Ti, and corners with 4 Ti (Ti–Te–Ti 129°). Through its 6 Te, Ti2 shares a face with 1 Ti, edges with 4 Ti, and corners with 6 Ti (Ti–Te–Ti 129 to 134°). Through its 6 Te, Ti3 shares edges with 6 Ti, and corners with 4 Ti (Ti–Te–Ti 133 to 134°). That count leaves out Cs.", "The crystal lies 5 meV per atom above another structure of this formula, one built by analogy with a form of CsTi₅Se₈, in space group C2/m too but with its atoms arranged differently. That structure has a formation energy of −0.958 eV per atom and 27.6 Å³ per atom, and is listed with 14 atoms in its primitive cell. On its own mesh of k-points, that structure's gap is zero in r²SCAN+rVV10 (a full calculation may find another magnetic order, and a gap that differs by about 1 eV)."]}, "run_times": {"relaxation_and_ground_state": ["r²SCAN+rVV10 single point (14 atoms, 24 k-points, spin-polarised): 37 s on 4 vCPUs (AMD EPYC).", "r²SCAN+rVV10 single point, 29 runs: from 10 s (14 atoms, 120 k-points, light settings) to 88 s (28 atoms, 120 k-points, spin-polarised) on 16 vCPUs (AMD EPYC), summing to 17 min.", "r²SCAN+rVV10 relaxation (14 atoms, 96 k-points, spin-polarised, 6 steps): 4.6 min on 16 vCPUs (AMD EPYC).", "r²SCAN+rVV10 single point, 9 runs (spin-polarised, light settings): from 57 s (14 atoms, 120 k-points) to 13 min (28 atoms, 60 k-points) on 16 vCPUs (AMD EPYC), summing to 44 min.", "r²SCAN+rVV10 single point (28 atoms, 72 k-points, spin-polarised, light settings): 7.3 min on 32 vCPUs (AMD EPYC).", "r²SCAN+rVV10 single point, with its SCF unconverged (28 atoms, 72 k-points, spin-polarised, light settings): 7.4 min on 16 vCPUs (AMD EPYC).", "r²SCAN+rVV10 relaxation, 2 runs (spin-polarised, 5 steps): 35 s (14 atoms, 120 k-points) and 1.7 min (28 atoms, 60 k-points) on 16 vCPUs (AMD EPYC).", "r²SCAN+rVV10 single point with band energies, 3 runs (14 atoms, 240 k-points, spin-polarised): from 42 s (bands at 45 k-points) to 62 s (bands at 177 k-points) on 16 vCPUs (AMD EPYC), summing to 2.5 min.", "r²SCAN+rVV10 single point with density of states (14 atoms, 54 k-points, 432-point k-mesh for the density of states, spin-polarised): 32 s on 16 vCPUs (AMD EPYC).", "r²SCAN+rVV10+SOC single point with density of states (14 atoms, 54 k-points, 432-point k-mesh for the density of states): 8.0 min on 16 vCPUs (AMD EPYC).", "Together these used 27 vCPU-hours."]}}